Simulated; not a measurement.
{"formula": "Ti3Co2Rh", "space_group": "P4/mmm", "property": "Bader charges", "method": {"name": "r²SCAN, with Bader's analysis of the density", "program": "our DFT code", "known_error": "In our tests on over 100 crystals, our DFT code's and VASP's mean charges of an element differed by 0.01 e in the median, and by about 0.3 e at most, in perchlorates, where our DFT code's match a calculation with all the electrons."}, "notes": ["Sites are numbered by element in the order of the structure's list, and are given only where an element's atoms differ by 0.05 e or more.", "A Bader charge is not an oxidation state: in a salt it's usually smaller, and in an alloy it also counts how the atoms share the space.", "Our own script averages the atoms' charges, and gives any maximum of the density on a bond between two like atoms of a non-metal or metalloid to those atoms.", "Electrons between the atoms, as in an electride, count as an atom's unless the density has a maximum there.", "The remaining notes are on the crystal's structure and ground state.", "r²SCAN can give a metal moments that are too large, or that the real one lacks, and can choose the wrong order."], "values": {"mean_charges_e": {"Ti": 1.35, "Co": -1.28, "Rh": -1.5}, "charges_of_unlike_sites_e": {"Ti1": 1.31, "Ti2": 1.37}, "mean_basin_volumes_Å3": {"Ti": 9.8, "Co": 16.8, "Rh": 20.0}}, "structure": {"cell": {"a": 3.019, "c": 9.1}, "sites": [["Ti", "1a", 0, 0, 0], ["Ti", "2g", 0, 0, 0.3238], ["Co", "2h", 0.5, 0.5, 0.1655], ["Rh", "1d", 0.5, 0.5, 0.5]], "relaxed_in": "r²SCAN", "starting_structure": "a calculated one from the Alexandria database"}, "ground_state": {"method": "r²SCAN", "program": "our DFT code", "energy_above_hull_meV_per_atom": 0, "magnetic_order": "ferromagnetic"}, "run_times": {"this_property": ["Our DFT code, r²SCAN single point with Bader charges (6 atoms, 1,024 k-points, spin-polarised): 61 s on 4 vCPUs (AMD EPYC)."]}}